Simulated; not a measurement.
{"formula": "Cs3SrCr2Br9", "space_group": "P-3m1", "property": "magnetic ground state among collinear orders", "method": {"name": "r²SCAN+U+rVV10 (U = 1 eV on Cr)", "program": "dft", "known_error": "On oxides and halides with a U in our tests, it told rightly whether a magnet has a net moment or is an antiferromagnet in 158 of 184, missed measured ordered moments by 0.3 μB on average, and gave an order to 10 of 11 that really have none. Its competing phases and elements may have used any of our builds. Put on one zero, their energies agreed within 0.13 meV per atom in nine of ten, but about one magnetic run in fifty ended in another state."}, "notes": ["The moments are spins alone, and a site's is that within a sphere whose radius is about 0.4 of its atom's shortest bond.", "A label such as Br1 counts that element's sites, in the structure's order.", "The polarisation is averaged over about 0.1 eV."], "caution": "Some of these results are doubtful; see the notes after them.", "structure": {"cell": {"a": 7.74, "c": 9.551}, "sites": [["Cs", "1a", 0, 0, 0], ["Cs", "2d", "1/3", "2/3", 0.3281], ["Sr", "1b", 0, 0, 0.5], ["Cr", "2d", "1/3", "2/3", 0.8484], ["Br", "3e", 0.5, 0, 0], ["Br", "6i", 0.1757, 0.8243, 0.6842]], "relaxed_in": "r²SCAN+U+rVV10 (U = 1 eV on Cr)", "starting_structure": "a calculated one from the Alexandria database"}, "values": {"magnetic_order": "ferromagnetic", "kind_of_order_is_decided_in_this_method": false, "net_moment_μB_per_formula_unit": 8.0, "magnetisation_T": 0.19, "site_moments_μB": {"Cr": 3.68, "Br1": -0.04}, "spin_polarisation_at_fermi_level_percent": 100, "whole_band_gap_of_the_insulating_spin_eV": 4.93, "list_of_orders": [{"order": "parallel spins", "energy_meV_per_magnetic_atom": 0}, {"order": "spins opposed in none of the Cr–Cr pairs at 5.32 Å and all at 8.02 Å", "energy_meV_per_magnetic_atom": 2.5}, {"order": "spins opposed in 1/6 of the Cr–Cr pairs at 5.32 Å and 1/3 at 8.02 Å", "energy_meV_per_magnetic_atom": 36}, {"order": "spins opposed in 1/3 of the Cr–Cr pairs at 5.32 Å and 1/3 at 8.02 Å", "energy_meV_per_magnetic_atom": 55}, {"order": "spins opposed in all of the Cr–Cr pairs at 5.32 Å and none at 8.02 Å", "energy_meV_per_magnetic_atom": 326}]}, "ground_state": {"method": "r²SCAN+U+rVV10", "program": "dft", "energy_above_hull_meV_per_atom": 42}, "notes_on_the_results": {"notes": ["By their coarse meshes of k-points, the list's energies can be several meV off.", "The magnetic order is undecided, since the lowest states are too close to rank with confidence. One of them has opposed spins and no net moment, and the values are for another. The pairs that Br bridges at over 140° are Cr–Br–Cr at 5.32 Å (180°).", "This is the lowest state found from nine collinear starts. The list's distances and energies, per Cr, are from rougher runs with fewer k-points, on the structure relaxed from parallel spins. With the full k-points, and relaxed only where that promised a gain, the best other state lies 2.7 meV per Cr higher. The list leaves out further states, from +56 up.", "The Cr ions lie on a symmetry axis and, by a rough count from the net moment, may have their d level partly filled, and no run started from a Jahn–Teller distortion that alternates from ion to ion. So r²SCAN+U+rVV10 could have missed a gap that needs such a distortion, or an order of the orbitals or charges.", "The electrons with a U may settle in several states, and this is the lowest that a search found in this cell.", "It is a half-metal, with its gap in the minority spin.", "The crystal comes out as a metal with its U, which suits insulators: a U favours moments, and an order of charges or orbitals that would open a gap can be missed."]}}